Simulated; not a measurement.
{"formula": "KLiTe", "space_group": "P4/nmm", "property": "dielectric response", "method": {"name": "r²SCAN perturbation theory for the field, and r²SCAN+rVV10 finite displacements for the vibrations, at 0 K", "program": "dft", "known_error": "In our tests against measurements, in r²SCAN, electronic permittivities of main-group and closed-shell compounds were typically 4% too high (65 crystals), and static ones under 20 were 4% off (85, mostly measured at room temperature)."}, "notes": ["The indices and the reflectance, at normal incidence, hold well below the gap and above the vibrations, and the polarisability is by Clausius and Mossotti's relation. A single permittivity is a mean over directions, and the single index and the reflectance follow from the mean electronic permittivity. The principal indices are listed lowest first, and the birefringence is their spread.", "Tensors have x along a and y in the plane of a and b, and a Born tensor is that of the atom at its site's listed position, with a row for each direction of the field.", "The listed frequencies are harmonic, at Γ and transverse, with each degenerate set given once. Stability away from Γ wasn't calculated.", "The values leave out spin–orbit coupling.", "The remaining notes are on the crystal's structure and ground state.", "The gap in r²SCAN+rVV10 is typically 20 to 30% too narrow, by our tests.", "With spin–orbit coupling a gap in r²SCAN+rVV10 is usually too narrow, so it needn't be nearer the real one than the gap without."], "caution": "The crystal's structure or ground state is in some doubt; see the notes after the results.", "values": {"static_permittivity": 7.64, "electronic_permittivity": 4.12, "ionic_permittivity": 3.52, "refractive_index": 2.03, "principal_refractive_indices": [1.988, 2.05, 2.05], "birefringence": 0.062, "reflectance_below_the_gap": 0.116, "electronic_polarisability_Å3_per_formula_unit": 10.7, "static_permittivity_tensor": [[7.71, 0, 0], [0, 7.71, 0], [0, 0, 7.5]], "electronic_permittivity_tensor": [[4.2, 0, 0], [0, 4.2, 0], [0, 0, 3.95]], "born_charges_e": [{"site": "K", "mean": 1.1, "tensor": [[1.05, 0, 0], [0, 1.05, 0], [0, 0, 1.21]]}, {"site": "Li", "mean": 0.89, "tensor": [[1.03, 0, 0], [0, 1.03, 0], [0, 0, 0.61]]}, {"site": "Te", "mean": -2.0, "tensor": [[-2.08, 0, 0], [0, -2.08, 0], [0, 0, -1.82]]}], "infrared_active_frequencies_cm-1": [106, 111, 259, 337], "permittivity_that_each_adds": [1.1, 1.4, 0.94, 0.08], "other_optical_frequencies_cm-1": [71, 94, 116, 117, 279, 291], "highest_polar_longitudinal_frequency_cm-1": 348}, "structure": {"origin_choice": 2, "cell": {"a": 4.806, "c": 7.647}, "sites": [["K", "2c", 0.25, 0.25, 0.3355], ["Li", "2a", 0.75, 0.25, 0], ["Te", "2c", 0.25, 0.25, 0.7999]], "relaxed_in": "r²SCAN+rVV10", "starting_structure": "a measured one from the Crystallography Open Database"}, "ground_state": {"method": "r²SCAN+rVV10", "program": "dft", "energy_above_hull_meV_per_atom": 0, "magnetic_order": "none"}, "notes_on_the_results": {"notes": ["Of the 3.52 that the ions add to the mean permittivity, 1.40 comes from the vibration at 111 cm⁻¹ (kinetic energy 77% K and 23% Te), 1.10 from that at 106 cm⁻¹ (75% K and 24% Te) and 0.94 from that at 259 cm⁻¹ (96% Li). The polar vibrations' mean frequency, weighted by what each adds and taken over inverse squares, is 125 cm⁻¹.", "The lowest optical vibration's kinetic energy is 80% Te and 20% K, and the highest one's 96% Li.", "The structure's symmetry forbids piezoelectricity.", "The remaining notes are on the crystal's structure and ground state.", "Learned potentials relaxed some other structures of this formula and put them higher, and DFT didn't calculate them, so one may still be lower."]}, "run_times": {"this_property": ["r²SCAN+rVV10 finite-difference Γ-point phonons with their ground state (6 atoms, 75 k-points): 11 s on 16 vCPUs (Intel Xeon).", "r²SCAN DFPT permittivity and Born charges with their ground state (6 atoms, 75 k-points, further k-points of its own for the field's response): 20 s on 4 vCPUs (Intel Xeon).", "Together these used 4.3 vCPU-minutes."]}}